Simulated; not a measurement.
{"formula": "Ca4InSn3", "space_group": "Pmm2", "property": "optical response and colour of a metal", "method": {"name": "r²SCAN", "program": "dft", "known_error": "In our tests on 21 metals, its reflectance near 633 nm missed the measured one by 4 percentage points in the median, but by 19 to 28 in copper, TiN and AuAl₂, and in an earlier test by 38 in VN."}, "notes": ["The spectrum is that of independent particles, without local fields or spin–orbit coupling. The free electrons' damping isn't calculated, but taken as 0.1 eV. The transitions between bands are smeared by 0.1 eV, and their lifetimes, which would smooth peaks and dips, are left out.", "A reflectance is a flat surface's at normal incidence, and the colour is that of its mirror reflection in daylight. They and ε are means over polarisations. The film is free-standing and has that mean ε, and the sunlight is AM1.5G. The sphere is far smaller than the wavelength, and a value for a range is a mean over photon energy.", "The lowest plasmon is taken as the first energy at which ε₁ rises through zero with an ε₂ under 2, or under 5 if that zero is sharp. The strongest peak of energy loss can lie far higher. Over 8 eV ε₁ often grazes zero, so the plasmon can be many eV wide, and another zero could have counted. Its energy hasn't been tested against measurement."], "values": {"unscreened_plasma_energy_of_free_electrons_eV": 2.35, "least_unscreened_plasma_energy_over_polarisations_eV": 0.92, "polarisation_of_plasmon_and_onset": "along b", "lowest_plasmon_eV": 11.88, "interband_onset_eV": null, "reflectance_percent": {"450 nm": 48, "550 nm": 49, "633 nm": 42, "650 nm": 41}, "permittivity_at_633_nm": {"ε1": 9.5, "ε2": 14}, "interband_ε2": {"0.5 eV": 7.1, "0.75 eV": 6.8, "1 eV": 7.9, "1.25 eV": 9.0, "1.5 eV": 13, "2 eV": 14, "3 eV": 12, "5 eV": 6.0}, "colour_CIELAB": {"L*": 74, "a*": -5, "b*": -1, "C*": 5}, "sunlight_absorbed_by_an_opaque_piece_percent": 56, "daylight_through_a_10_nm_film_percent": 24, "width_of_hyperbolic_range_eV": 0.58, "absorption_of_a_small_sphere_in_water_um2_per_um3": {"400 to 700 nm": 13, "700 to 1350 nm": 5.4}, "mean_interband_ε2_from_800_to_2500_nm": 8.5}, "structure": {"cell": {"a": 4.46, "b": 4.774, "c": 11.489}, "sites": [["Ca", "1a", 0, 0, 0], ["Ca", "1b", 0, 0.5, 0.501], ["Ca", "1c", 0.5, 0, 0.7313], ["Ca", "1d", 0.5, 0.5, 0.2332], ["In", "1a", 0, 0, 0.2844], ["Sn", "1b", 0, 0.5, 0.7842], ["Sn", "1c", 0.5, 0, 0.4484], ["Sn", "1d", 0.5, 0.5, 0.9487]], "relaxed_in": "r²SCAN", "starting_structure": "a guess, made by putting other elements into a known structure and scaling its cell"}, "ground_state": {"method": "r²SCAN", "program": "dft", "energy_above_hull_meV_per_atom": 0, "magnetic_order": "none"}, "notes_on_the_results": {"notes": ["The free electrons' plasma energy is 2.35 eV (1.9 along a, 3.5 along b and 0.9 along c). The plasmon is given for light polarised along b, where the crystal conducts best. That polarisation's ε₁ first rises through zero at 1.02 eV, but with an ε₂ of 4.5 that is too damped to count as a plasmon. With such a loss a zero counts only if its width is under a fifth of its energy, and this one's width is 0.34 eV. The lowest zero that is sharp, or has little loss, is the plasmon at 11.88 eV.", "Up to 8 eV, the mean ε₂ of the transitions between bands has a local peak of 19 at 2.4 eV. For light polarised along b, the ε₂ of the transitions between bands is already over 1 at 0.3 eV, the lowest energy that is looked at, so no onset is given. A clear window, in which it stays under 1 just above the plasmon, is looked for only where the plasmon lies under 5 eV.", "At 633 nm, by axis, ε is 5.8 + 24i along a, 8.7 + 6.5i along b and 14 + 11i along c. Depending on the polarisation, it reflects 53% along a, 31% along b and 41% along c, a contrast of 22 points.", "Between 0.5 and 5 eV, a small sphere of it in water absorbs with its most prominent peak at 0.92 eV, where its cross-section for each volume is 8.5 μm² per μm³ and ε is −3.2 + 4.4i for the polarisation that absorbs most. By 5 eV that cross-section has risen further, to 85. The sphere's plasmon needs ε₁ near −3.5 and a small ε₂.", "From 0.3 eV, the lowest energy that is looked at, to 0.88 eV the crystal is hyperbolic: ε₁ is negative for one polarisation and positive for another, and in both larger in size than ε₂. The loss matters least at 0.60 eV, where ε is 15 + 5.2i along a, −25 + 9.5i along b and 16 + 11i along c. Its upper end is set by the negative ε₁, and just beyond it ε is −4.4 + 4.4i along b."]}, "run_times": {"this_property": ["r²SCAN single point with independent-particle optics (8 atoms, 252 k-points, 126-point k-mesh for the optics, 135 bands, k·p interpolation between the k-points): 2.9 min on 4 vCPUs (Intel Xeon)."]}}